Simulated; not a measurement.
{"formula": "BaPtV2O8", "space_group": "C2/m", "property": "elastic stiffness", "method": {"name": "r²SCAN, from the stresses under strains of about 1% with the atoms relaxed, at 0 K", "program": "dft", "known_error": "In our tests of r²SCAN on semiconductors and insulators without moments, the bulk modulus was typically 6% from the measured one (167 crystals), and the shear modulus 4%, mostly too high (57)."}, "notes": ["The constants are the independent ones, in Voigt's notation, with x along a and y in the plane of a and b.", "The first three moduli are a polycrystal's, as Hill's means of Reuss's and Voigt's bounds, and they give the sound speeds and the Debye temperature. The hydrostatic bulk modulus is a single crystal's, in the limit of zero pressure. The minimum conductivity is Cahill's estimate of what vibrations alone would carry in the same solid fully disordered, at high temperature, and isn't the crystal's.", "An elastically stable crystal can still have unstable vibrations.", "The values leave out spin–orbit coupling.", "The remaining notes are on the crystal's structure and ground state.", "In our tests on thirteen oxides of pentavalent V, the gap in r²SCAN was from 13% narrower than the measured one to 30% wider, and more often wider."], "caution": "Some of these results are doubtful; see the notes after them.", "values": {"bulk_modulus_GPa": 56.1, "shear_modulus_GPa": 29.4, "young_modulus_GPa": 75.2, "poisson_ratio": 0.28, "elastically_stable": true, "elastic_constants_GPa": {"C11": 70.9, "C12": 35.2, "C13": 23.4, "C22": 156, "C23": 69.5, "C33": 106, "C44": 36.0, "C55": 26.5, "C66": 26.7, "C15": -14.1, "C25": -12.3, "C35": -11.3, "C46": -9.8}, "density_g_per_cm3": 5.13, "hydrostatic_bulk_modulus_GPa": 46.8, "bulk_modulus_bounds_GPa": [46.8, 65.4], "shear_modulus_bounds_GPa": [27.4, 31.5], "universal_anisotropy_index": 1.1, "bulk_over_shear_modulus": 1.91, "young_moduli_along_x_y_z_GPa": [57.6, 104, 73.1], "linear_compressibilities_along_x_y_z_per_TPa": [13.4, 1.18, 6.84], "longitudinal_sound_speed_km_per_s": 4.31, "transverse_sound_speed_km_per_s": 2.39, "mean_sound_speed_km_per_s": 2.67, "debye_temperature_K": 321, "minimum_lattice_thermal_conductivity_W_per_m_K": 0.83}, "structure": {"cell": {"a": 8.523, "b": 5.591, "c": 7.656, "beta": 94.34}, "sites": [["Ba", "2a", 0, 0, 0], ["Pt", "2c", 0, 0, 0.5], ["V", "4i", 0.3744, 0, 0.702], ["O", "4i", 0.2293, 0, 0.5388], ["O", "4i", 0.3129, 0, 0.902], ["O", "8j", 0.009, 0.2422, 0.3107]], "relaxed_in": "r²SCAN", "starting_structure": "a calculated one, made by putting other elements into a structure from the Materials Project or the Crystallography Open Database and relaxing it with the learned potential PET-OMat"}, "ground_state": {"method": "r²SCAN", "program": "dft", "energy_above_hull_meV_per_atom": 0, "magnetic_order": "none"}, "notes_on_the_results": {"notes": ["The crystal is so anisotropic that its polycrystal's bulk modulus, and what follows from that, is only a rough guide."]}, "run_times": {"this_property": ["r²SCAN relaxation in a fixed cell for the elastic constants, 9 runs (12 atoms, 108 k-points): from 8 s (2 steps) to 17 s (7 steps) on 16 vCPUs (AMD EPYC), summing to 2.1 min."]}}